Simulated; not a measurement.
{"formula": "Pr2NiO4", "space_group": "I4/mmm", "property": "altermagnetism and spin splitting", "method": {"name": "r²SCAN+U (U = 2.4 eV on Ni)", "program": "our DFT code", "known_error": "Its classing of a given order agreed with a second analysis for all 137 antiferromagnets in our tests, so it is as sure as the calculated order and structure."}, "notes": ["In the calculated order, spins are opposed in all of the Ni–Ni pairs at 3.85 Å and in none at 5.44 Å. The real crystal's pattern can be another.", "The class leaves out the moments of the 4f electrons that are held in the core, and so holds only while those have no order of their own.", "The remaining notes are on the crystal's structure and ground state.", "A real form can lie above another if it is made at high pressure or temperature. DFT can also misrank two forms, as r²SCAN puts rutile above anatase, and hcp Co above bcc.", "Pr is calculated as trivalent, with its 4f electrons held in the core, so their moment and levels are left out. Its PAW file is pslibrary's, regenerated with an added f projector that was set by agreement with VASP.", "Pr's filled 4f level can really lie above the anions' bands, and narrow the gap greatly.", "In our tests on oxides of divalent Mn or Ni, the gap in r²SCAN with a U was mostly too narrow, by up to 1.8 eV.", "r²SCAN+U can choose the wrong magnetic order, or give one to a crystal that really has none."], "caution": "The crystal's structure or ground state is in some doubt; see the notes after the results.", "values": {"is_altermagnet_without_4f_moments": false, "largest_spin_moment_within_a_sphere_without_4f_moments_μB": 1.59}, "structure": {"cell": {"a": 3.849, "c": 12.441}, "sites": [["Pr", "4e", 0, 0, 0.3645], ["Ni", "2a", 0, 0, 0], ["O", "4c", 0, 0.5, 0], ["O", "4e", 0, 0, 0.1767]], "relaxed_in": "r²SCAN+U (U = 2.4 eV on Ni)", "starting_structure": "a calculated one from the Materials Project"}, "ground_state": {"method": "r²SCAN+U", "program": "our DFT code", "energy_above_hull_meV_per_atom": 21, "magnetic_order_without_4f_moments": "antiferromagnetic"}, "notes_on_the_results": {"notes": ["It isn't an altermagnet, since a translation takes one spin's atoms to the other's, which makes the two spins' bands the same at every k-point. None of the orders that were searched is one.", "The remaining notes are on the crystal's structure and ground state.", "Another structure of this formula, a measured one (COD 1006010) in space group Cmce, lies 8 meV per atom below the crystal."]}}